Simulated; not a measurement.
{"formula": "Si2NCl5", "space_group": "P2_1/c", "property": "surface energy and band edges", "of": {"face": "(0 0 1)", "termination": "Cl, with Cl at 0.47 Å, Cl at 0.73 Å, Si at 1.07 Å and N at 2.74 Å beneath it as cut"}, "method": {"name": "r²SCAN+rVV10 on a slab, with HSE06 for the band edges that are marked so", "program": "dft", "known_error": "In our tests on ten faces, ionisation energies were on average 0.4 eV off in HSE06 and 0.8 in r²SCAN, and up to 1.1 and 1.7 too low (MgO), and seven faces' affinities 0.3 and 0.4 eV off on average, and up to 0.9 and 1.2; the surface energy is untested."}, "notes": ["Layers, chains or molecules can stay where the learned potential left them, with forces under the limit, so the outer atoms' moves are unsure.", "The cut isn't flat, but goes round some atoms.", "The cut breaks no bond between nearest neighbours.", "The slab is bare and stoichiometric. A learned potential (PET-OMat) chose its cut and starting positions, from which r²SCAN+rVV10 relaxed it, with its middle held. A reconstruction may have been missed.", "The remaining notes are on the crystal's structure and ground state.", "In a crystal of molecules, the gap in r²SCAN+rVV10 was typically 35 to 45% narrower than by G₀W₀ in our tests."], "values": {"surface_energy_J_per_m2": 0.1, "ionisation_energy_eV": 7.86, "electron_affinity_eV": 2.01, "ionisation_energy_hse06_eV": 8.52, "electron_affinity_hse06_eV": 1.77, "gap_at_face_eV": 5.86, "tensile_surface_stress_averaged_over_directions_N_per_m": 0.0, "outer_atoms_move_out_from_slab_middle_A": {"Cl": 0.04}}, "structure": {"cell": {"a": 6.342, "b": 12.579, "c": 11.019, "beta": 111.6}, "sites": [["Si", "4e", 0.0678, 0.0908, 0.4919], ["Si", "4e", 0.2939, 0.5043, 0.2731], ["N", "4e", 0.1375, 0.5071, 0.1108], ["Cl", "4e", 0.05, 0.7257, 0.9561], ["Cl", "4e", 0.0977, 0.0289, 0.8778], ["Cl", "4e", 0.3133, 0.1307, 0.4242], ["Cl", "4e", 0.4422, 0.6475, 0.3317], ["Cl", "4e", 0.469, 0.611, 0.6939]], "relaxed_in": "r²SCAN+rVV10", "starting_structure": "a measured one from the Crystallography Open Database", "slab": {"atoms": 96, "thickness_A": 30.7, "surface_cell": {"a": 6.34, "b": 12.58, "gamma": 90.0}}}, "ground_state": {"method": "r²SCAN+rVV10", "program": "dft", "energy_above_hull_meV_per_atom": 30, "magnetic_order": "none"}, "notes_on_the_results": {"notes": ["The remaining notes are on the crystal's structure and ground state.", "Its volume ends 7% smaller than in the measured structure from which it began. The calculation leaves out thermal and zero-point expansion."]}, "run_times": {"this_property": ["The learned potential PET-OMat, first guess at the structure, which DFT may not use (32 atoms): 12 s on 4 vCPUs (Intel Xeon).", "The learned potential PET-OMat, screening and relaxations of candidate slabs, 3 runs (at most 128 atoms): from 2.6 min (1 face) to 13 min (15 faces) on 16 vCPUs (AMD EPYC), summing to 19 min.", "r²SCAN+rVV10 relaxation in a fixed cell, 6 runs (cell with vacuum): from 2.5 min (32 atoms, 6 k-points, 6 steps) to 19 min (96 atoms, 6 k-points, 5 steps) on 16 vCPUs, summing to 67 min.", "r²SCAN+rVV10 single point, 11 runs: from 25 s (32 atoms, 16 k-points) to 4.0 min (96 atoms, 8 k-points, cell with vacuum) on 16 vCPUs, summing to 19 min.", "r²SCAN+rVV10 single point (32 atoms, 4 k-points, cell with vacuum): 88 s on 4 vCPUs (Intel Xeon).", "r²SCAN+rVV10 single point with band energies, 4 runs: from 20 s (32 atoms, 12 k-points, bands at 1 k-point) to 11 min (96 atoms, 8 k-points, bands at 14 k-points, cell with vacuum) on 16 vCPUs (Intel Xeon), summing to 24 min.", "r²SCAN+rVV10 single point with band energies (32 atoms, 6 k-points, bands at 1 k-point): 35 s on 4 vCPUs (Intel Xeon).", "HSE06 single point with band energies (32 atoms, 6 k-points, bands at 2 k-points): 82 s on 32 vCPUs (Intel Xeon).", "HSE06 single point, 3 runs (cell with vacuum): from 4.4 min (32 atoms, 4 k-points) to 25 min (64 atoms, 2 k-points) on 16 vCPUs (AMD EPYC), summing to 40 min.", "Together these used 46 vCPU-hours.", "These runs were for 3 cuts of its faces together."]}}